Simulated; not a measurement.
{"formula": "C6H9GdO9", "space_group": "P2_1", "property": "effective masses", "method": {"name": "r²SCAN+rVV10 without spin–orbit coupling or phonons, as the bare bands' conductivity masses, averaged over each edge's carriers at 300 K", "program": "The DFT code and BoltzTraP2 26.3.1", "known_error": "We have no test on magnets or on bands as narrow as its electrons' and holes', whose masses depend strongly on the functional, and whose real carriers often hop as small polarons."}, "notes": ["A carrier's mass is the harmonic mean over directions.", "The distance to the next band is the least at one k-point, among the states within 0.1 eV of the edge.", "A density-of-states mass is that of one band with both spins which would hold as many carriers.", "Spin–orbit coupling on its heavy atoms can change the masses markedly.", "The moments are held in their order, which a real crystal may have lost at 300 K. Another order, even of nearly the same energy, can halve or double a heavy mass.", "Values are capped at 50 mₑ. A heavier mass is only rough, and the interpolation's noise can make it far too light.", "The remaining notes are on the crystal's structure and ground state.", "The gap in r²SCAN+rVV10 is typically 20 to 30% too narrow, by our tests.", "r²SCAN+rVV10 can choose the wrong magnetic order, or give one to a crystal that really has none."], "caution": "Some of these results are doubtful; see the notes after them.", "structure": {"cell": {"a": 8.016, "b": 7.887, "c": 8.386, "beta": 117.45}, "sites": [["Gd", "2a", 0.1587, 0, 0.3149], ["H", "2a", 0.1314, 0.8368, 0.6175], ["H", "2a", 0.1279, 0.7131, 0.966], ["H", "2a", 0.1407, 0.0147, 0.8169], ["H", "2a", 0.2733, 0.4923, 0.6189], ["H", "2a", 0.3495, 0.5571, 0.1739], ["H", "2a", 0.3562, 0.0944, 0.8407], ["H", "2a", 0.3568, 0.4269, 0.0057], ["H", "2a", 0.43, 0.6513, 0.7511], ["H", "2a", 0.4857, 0.8227, 0.3252], ["C", "2a", 0.1154, 0.2075, 0.6301], ["C", "2a", 0.1408, 0.3632, 0.0741], ["C", "2a", 0.2152, 0.0547, 0.7418], ["C", "2a", 0.2632, 0.4942, 0.046], ["C", "2a", 0.404, 0.636, 0.4902], ["C", "2a", 0.4087, 0.5511, 0.6535], ["O", "2a", 0.0364, 0.8775, 0.0197], ["O", "2a", 0.0559, 0.2013, 0.4613], ["O", "2a", 0.0986, 0.3338, 0.7111], ["O", "2a", 0.155, 0.6126, 0.9103], ["O", "2a", 0.2204, 0.249, 0.1876], ["O", "2a", 0.2291, 0.9217, 0.6355], ["O", "2a", 0.2564, 0.7135, 0.3878], ["O", "2a", 0.4408, 0.9329, 0.2667], ["O", "2a", 0.4523, 0.1278, 0.5355]], "relaxed_in": "r²SCAN+rVV10", "starting_structure": "a measured one from the Crystallography Open Database"}, "values": {"electron_mass_mₑ": "over 50", "electron_masses_by_direction_mₑ": {"along b": "over 50", "at 3° from [101]": "over 50", "at 6° from [10−1]": "over 50"}, "electron_density_of_states_mass_mₑ": 21, "effective_density_of_conduction_states_at_300_K_per_cm3": 2.5e+21, "conduction_bottom_at": "Γ", "distance_to_the_next_conduction_band_of_its_spin_eV": 0.0, "distance_to_the_conduction_bottom_of_the_other_spin_eV": 0.51, "hole_mass_mₑ": 3.8, "hole_masses_by_direction_mₑ": {"along b": 2.4, "at 16° from the normal to the bc plane": 4.2, "at 16° from c": 7.2}, "hole_density_of_states_mass_mₑ": 2.5, "effective_density_of_valence_states_at_300_K_per_cm3": 1e+20, "valence_top_at": "Γ", "distance_to_the_next_valence_band_of_its_spin_eV": 0.11, "distance_to_the_valence_top_of_the_other_spin_eV": 0.03}, "ground_state": {"method": "r²SCAN+rVV10", "program": "dft", "energy_above_hull_meV_per_atom": 134, "magnetic_order": "ferromagnetic", "kind_of_order_is_decided_in_this_method": false}, "notes_on_the_results": {"notes": ["Electrons, whose edge lies at Γ: 77 mₑ along b, 94 at 3° from [101] and 270 at 6° from [10−1], with a harmonic mean of 110. Their density-of-states mass, that of one band with both spins which would hold as many carriers as all their valleys do, is 21.4 mₑ. At the edge's own wavevector, the next band of its spin lies 0.01 eV higher. Among the states within 0.1 eV of the edge, that vertical distance falls to zero. The other spin's edge lies about 0.51 eV higher.", "HSE06 puts a band edge in another valley, so the masses may differ from these.", "HSE06 puts the conduction bottom in the other spin, so the electrons' masses may differ from these.", "The conduction bottom may be gadolinium's empty 4f level, as it chiefly was in 13 of the 29 crystals with Gd and a gap over 4 eV whose edges we analysed. The electrons' masses then depend strongly on where that level falls, and in one repeat a second code's was nearly three times as heavy.", "The remaining notes are on the crystal's structure and ground state.", "The magnetic order is undecided, since the lowest states are too close to rank with confidence.", "The gap depends on the order: in r²SCAN+rVV10 and on the same k-points, another state, with opposed spins and no net moment, has a gap that is 0.06 eV wider."]}, "run_times": {"this_property": ["r²SCAN+rVV10 single point with band energies, 5 runs (50 atoms, 90 k-points, spin-polarised): from 75 s (bands at 40 k-points) to 5.0 min (bands at 320 k-points) on 16 vCPUs (AMD EPYC), summing to 16 min.", "BoltzTraP2, band interpolation and Boltzmann transport (50 atoms, 26 bands, 262 irreducible k-points): 14 s on 4 vCPUs (AMD EPYC).", "Together these used 4.3 vCPU-hours."]}}